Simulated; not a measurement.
{"formula": "Zr3RhPt2Zn3", "space_group": "P-62m", "property": "plasma frequency and Fermi velocity", "method": {"name": "r²SCAN", "program": "Our DFT code and BoltzTraP2 26.3.1", "known_error": "In our tests on 28 metals, its plasma frequencies missed the measured ones by 13% in the median and were mostly too high, most of all in the magnets Fe and FeSn, at 1.7 and 2.6 times the measured."}, "notes": ["BoltzTraP2 interpolated the bands from 740 irreducible k-points. The sums over the Fermi surface are at 300 K, without spin–orbit coupling. The plasma frequency is Drude's, unscreened. All electrons are taken to have one mean free path λ, which isn't calculated. Correlations that make electrons heavier are left out."], "values": {"plasma_frequency_eV": 3.27, "rms_fermi_velocity_1e5_m_per_s": 3.34, "resistivity_times_mean_free_path_1e-16_ohm_m2": 16.6, "lowest_plasma_frequency_eV": 2.97, "highest_plasma_frequency_eV": 3.81, "resistivity_times_mean_free_path_along_best_axis_1e-16_ohm_m2": 13.2, "resistivity_times_mean_free_path_along_worst_axis_1e-16_ohm_m2": 19.0}, "structure": {"cell": {"a": 7.261, "c": 3.369}, "sites": [["Zr", "3f", 0.3874, 0, 0], ["Rh", "1a", 0, 0, 0], ["Pt", "2d", "1/3", "2/3", 0.5], ["Zn", "3g", 0.7272, 0, 0.5]], "relaxed_in": "r²SCAN", "starting_structure": "a calculated one from the Open Quantum Materials Database"}, "ground_state": {"method": "r²SCAN", "program": "our DFT code", "energy_above_hull_meV_per_atom": 34, "magnetic_order": "none"}, "repeats": [{"of": "a sum over the Fermi surface", "report": ["Fermi surface at 300 K, on the structure that our DFT code relaxed, by BoltzTraP2 on VASP's bands in r²SCAN without spin–orbit coupling.", "The plasma frequency is 2.97 eV in the ab plane and 3.80 along c, with a root mean square of 3.27. The root-mean-square velocity is 3.34 × 10⁵ m/s. On its own k-mesh and at 300 K, this sum has 0.63 states per eV and atom at the Fermi level.", "With one mean free path for all electrons, the resistivity times that path is 18.9 × 10⁻¹⁶ Ω m² in the ab plane and 13.3 along c, with a harmonic mean of 16.6.", "Each run chooses its own uniform k-mesh, which here has 12,312 points, so part of any difference from another run may be the mesh's."], "run_times": {"this_calculation": ["BoltzTraP2, band interpolation and Boltzmann transport, 4 runs (9 atoms, 7 bands): from 4 s (120 irreducible k-points) to 8 s (740 irreducible k-points) on 4 vCPUs, summing to 21 s."]}}], "notes_on_the_results": {"notes": ["The plasma frequency is 2.97 eV in the ab plane and 3.81 along c, with a root mean square of 3.27. On their own k-mesh, these sums have 0.63 states per eV and atom at the Fermi level.", "The resistivity times λ is 19.0 × 10⁻¹⁶ Ω m² in the ab plane and 13.2 along c, with a harmonic mean of 16.6."]}, "run_times": {"this_property": ["Our DFT code, r²SCAN single point with band energies, 2 runs (9 atoms, 432 k-points): 22 s (bands at 64 k-points) and 27 s (bands at 120 k-points) on 4 vCPUs (AMD EPYC).", "Our DFT code, r²SCAN single point with band energies, 5 runs (9 atoms, 432 k-points): from 14 s (bands at 294 k-points) to 22 s (bands at 320 k-points) on 16 vCPUs (AMD EPYC), summing to 96 s.", "BoltzTraP2, band interpolation and Boltzmann transport, 4 runs (9 atoms, 7 bands): from 5 s (64 irreducible k-points) to 8 s (740 irreducible k-points) on 4 vCPUs (AMD EPYC), summing to 23 s.", "Together these used 30 vCPU-minutes."]}}